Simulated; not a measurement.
{"fragment": "NO", "formula": "NO", "covered_by": "O*, 12 in the cell, or 10.7 a nm²", "face": "Mo(110)", "about": "Part of a network of reactions for the thermal atomic layer deposition of Mo on itself. The slab was cut from the crystal at rev-vdW-DF2's lattice (a = 3.149 Å), and is 6.7 Å thick, with its lowest 50% of atoms held. In rev-vdW-DF2's tests of this slab with Cl, CO and an adatom, a finer k-mesh than the energies' moved an energy of adsorption by up to 0.03 eV (1.5%), a wider cell (where the site was the same) by 0.02 eV (0.8%), and more held layers by 0.02 eV (0.9%), where the percentages are of those energies' mean size. ", "method": "Plane-wave PAW DFT in our DFT code. rev-vdW-DF2 made the structures and vibrations, from starts that learned potentials proposed, and r²SCAN+rVV10, optB88-vdW and RPBE are single points on those structures. optB88-vdW is close kin to rev-vdW-DF2, so their agreement shows little. RPBE has no dispersion, so it binds large fragments too weakly, to the slab and to each other. A star marks what is adsorbed. Energies are electronic, with no zero-point energy unless they say so. PET-MAD ran with D3 dispersion. The slab is Mo64, with its lowest 32 atoms held, in a cell of 1.12 nm² by 22.5 Å, with a dipole correction. Its k-mesh is 2×2 shifted for structures and 3×3 for energies, which are extrapolated from a Gaussian smearing of 0.2 eV. Each energy had a search for lower electronic states. rev-vdW-DF2's also tested for a magnet, and the other methods have spin only where it found one. In a bond or a structure the slab's atoms are marked (s) and the layer's (l), and z is from the slab's highest atom under the layer alone. Atoms count as bonded within 1.22 times the sum of their covalent radii plus 0.1 Å, and hollows of different stacking aren't told apart. Wavenumbers are with the slab held still, so by the reduced mass the stretch of a bond to one of its atoms is too low, by up to about half where that atom is much the lighter. The layer is held still too, so the stretch of a heavy atom's bond to one of its light atoms can be several times too low. The layer's copies are spectators, and whatever the equation names is added to them. Every structure has that same count, which stay whole on the slab but are arranged anew, and its energy is taken against the layer alone, as its own search arranged it, which needn't be the lowest way. What is added can squeeze the spectators into the rest of a small cell, which can cost more than on a wide face at this coverage. Only a metal atom that is added, bare or in a complex, may bond to spectators, and not if one of its ligands is their like. Any other bond to one counts as another species, and so as another step. Whether such a layer would form, or last at a process's temperature, isn't tested here.", "the_layer_alone_in_rev-vdW-DF2": {"copies_by_their_bonds": {"O to 3 Mo": 11, "O to 4 Mo": 1}}, "known_errors": ["Against 9 binding energies of H, O and small molecules on Ru, Rh and Ir, derived from measurements, the mean absolute error was 0.33 eV (29% of the mean size) in rev-vdW-DF2, 0.49 (43%) in r²SCAN+rVV10, 0.33 (29%) in optB88-vdW and 0.29 (25%) in RPBE. In rev-vdW-DF2, all of them were too strong. RPBE's error is mostly that of NH₃ and two alkanes, which it binds too weakly or not at all. In rev-vdW-DF2, 7 differences between them of over 0.2 eV (0.61 on average) were 25% off, and 100% had the right sign. So rev-vdW-DF2 missed our pass mark (0.2 eV and 25%, with differences under 50% off and 85% right in sign). Trends between faces are barely tested. No measured case had a halogen, a precursor or a large ligand, or was on Mo or a compound.", "That check is of clean faces. Among spectators only two values were checked, water's binding among O on Ru and CO's barrier to burning among O on Rh (with 0.44 of a layer, against the measured 0.5), and the mean absolute error was 0.18 eV (20% of the mean size) in rev-vdW-DF2, 0.33 (37%) in r²SCAN+rVV10, 0.18 (21%) in optB88-vdW and 0.27 (30%) in RPBE. These are too few for a pass.", "A lower arrangement may exist. A fragment that is no step's reactant has seldom had such a start.", "Of 161 random states and tops on covered faces, a search twice as long from another seed found one lower by over 0.1 eV for 29 (18%), by 1.12 eV at most, and only a higher one for 25. It found one for 1 of the 2 that had none.", "In 14 random cases with no spin in the narrower cells, VASP's r²SCAN+rVV10 gave the saddles' heights over their two ends within 0.008 eV of this program's on average (1.0% of their mean size), and 0.04 eV at worst."], "search": "The learned potential PET-MAD relaxed 56 starts, and then 48 changes to the lowest. Another learned potential relaxed the lowest again. DFT relaxed 5 of the proposed structures.", "reaction": "NO(g) → NO*", "its_energy_eV": {"covered": {"rev-vdW-DF2": -3.15, "r²SCAN+rVV10": -3.25, "optB88-vdW": -3.02, "RPBE": -2.18, "range": "1.07 eV, 37% of their mean size (0.23 eV without RPBE)", "signs": "agree"}, "clean": {"rev-vdW-DF2": -3.82, "r²SCAN+rVV10": -3.96, "optB88-vdW": -3.8, "RPBE": -2.97}}, "rise_from_the_clean_face_eV": {"rev-vdW-DF2": 0.68, "r²SCAN+rVV10": 0.71, "optB88-vdW": 0.78, "RPBE": 0.79, "range": "0.11 eV, 15% of their mean size (0.10 eV without RPBE)", "signs": "agree"}, "in_rev-vdW-DF2": {"bonded": "N to 4 Mo; O to 2 Mo", "bonded_on_the_clean_face": "N to 3 Mo; O to 2 Mo", "bonds_to_the_slab_Å": {"N1–Mo(s)": [2.02, 2.05, 2.12, 2.25], "O2–Mo(s)": [2.16, 2.29]}, "own_bonds_Å": {"N1–O2": 1.4}, "bader_charge_e": -1.35, "bader_charges_e": {"N1": -0.78, "O2": -0.57}, "work_function_eV": {"the_layer_alone": 5.94, "with_it": 6.27}, "wavenumbers_cm-1": "210 258 341 461 606 894", "to_the_nearest_spectators_Å": ["O2–O(l) 2.94", "N1–O(l) 3.12", "O2–O(l) 3.14"], "structure_Å": "N1 0.00 0.00 0.64; O2 0.28 -0.97 1.62; Mo(s) -1.18 -1.48 -0.07; Mo(s) -1.74 1.18 -0.16; Mo(s) 1.58 -1.22 -0.09; Mo(s) 1.16 1.52 -0.10; O(l) 2.91 -2.15 1.03; O(l) -1.38 2.77 1.03; O(l) -2.53 -2.29 1.13"}, "run_times": ["a search for a fragment's layers with the learned potential PET-MAD (89 atoms): 1,288 s on 16 vCPUs (AMD EPYC).", "anneals by molecular dynamics, and relaxations with a learned potential, and not DFT (76 atoms): 125 s on one shared H100.", "relaxations with a learned potential, and not DFT, 2 runs (76 to 78 atoms): 2 s each on one shared H100.", "rev-vdW-DF2 relaxation of a slab in our DFT code, 10 runs (76 to 78 atoms): 40 to 183 s each on 16 vCPUs (AMD EPYC, Intel Xeon).", "rev-vdW-DF2 single point on a slab in our DFT code, with a search for lower electronic states, 3 runs (76 to 78 atoms): 17 to 1,800 s each on 16 vCPUs (AMD EPYC, Intel Xeon).", "a search for a fragment's poses with the learned potential PET-MAD (66 atoms): 90 s on 16 vCPUs (AMD EPYC).", "a search for a fragment's poses among spectators with the learned potential PET-MAD (78 atoms): 222 s on 16 vCPUs (AMD EPYC).", "r²SCAN+rVV10 single point on a slab in our DFT code, with a search for lower electronic states, 2 runs (76 to 78 atoms): 117 to 154 s each on 16 vCPUs (AMD EPYC).", "optB88-vdW single point on a slab in our DFT code, with a search for lower electronic states, 2 runs (76 to 78 atoms): 35 to 75 s each on 16 vCPUs (AMD EPYC, Intel Xeon).", "RPBE single point on a slab in our DFT code, with a search for lower electronic states, 2 runs (76 to 78 atoms): 31 to 109 s each on 16 vCPUs (AMD EPYC, Intel Xeon).", "rev-vdW-DF2 force constants of an adsorbate by finite differences in our DFT code (78 atoms): 137 s on 16 vCPUs (AMD EPYC)."]}